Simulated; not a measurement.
{"formula": "Cr3Pd12Au", "space_group": "P4/mmm", "property": "relaxed structure and formation energy", "method": {"name": "r²SCAN", "program": "dft", "known_error": "On magnetic metals in our tests, it missed measured formation enthalpies by 0.08 eV per atom and volumes by 2% on average. Its competing phases and elements may have used any of our builds. Put on one zero, their energies agreed within 0.13 meV per atom in nine of ten, but about one magnetic run in fifty ended in another state."}, "notes": ["A learned potential took the relaxation's first steps, and DFT finished it. No distortion of lower symmetry was looked for, except any that an order of spins or orbitals brings, so the crystal may be unstable against one.", "The values with spin–orbit coupling rest on a further run, with no atom moved and the spins started along c. All the others leave it out.", "The hull is built from a list of measured and predicted phases of these elements, in the same method. Most of those were relaxed by a learned potential and then loosely by DFT, which in a few left the potential's cell as it was.", "In our tests the cohesive energies of 22 transition metals missed by 0.4 eV per atom on average, and a compound carries its elements' errors in proportion.", "The states at the Fermi level are averaged over about 0.1 eV.", "A label such as Cr1 counts that element's sites, in the structure's order.", "The formation energy is relative to antiferromagnetic bcc Cr, fcc Pd (ferromagnetic in r²SCAN, unlike the real metal; the moments lower that metal by about 10 meV per Pd atom) and fcc Au.", "Our list of phases has no other structure of this formula, so none was compared.", "r²SCAN puts the magnetic metals Cr, Fe and Co too low in energy beside many of their compounds, so one that has been made can seem unstable, most of all where that element is among its competing phases. In our tests, the formation energies of CoSb, Co₂P, Zr₂Co, HfCo₂, FeGe, FeSi and Cr₃Si lay about 0.1 to 0.2 eV per atom above measured ones, but those of Pt's alloys with Cr or Fe (CrPt₃, FePt, FePt₃ and Fe₃Pt) lay about as far below.", "r²SCAN can give a metal moments that are too large, or that the real one lacks, and can choose the wrong order."], "values": {"formation_energy_eV_per_atom": -0.137, "energy_above_hull_meV_per_atom": 1, "cohesive_energy_eV_per_atom": 4.08, "band_gap_eV": 0.0, "states_at_fermi_level_per_eV_per_atom": 1.36, "unenhanced_sommerfeld_coefficient_mJ_per_K2_per_mol_of_atoms": 3.21, "density_g_per_cm3": 11.32, "volume_Å3_per_atom": 14.94, "magnetic_order": "antiferromagnetic", "kind_of_order_is_decided_in_this_method": true, "net_moment_μB_per_formula_unit": 0.0, "formation_energy_with_spin_orbit_eV_per_atom": -0.138, "band_gap_with_spin_orbit_eV": 0.0, "states_at_fermi_level_with_spin_orbit_per_eV_per_atom": 1.34, "dimensions_of_bonding": 3, "is_polar": false, "nearest_neighbours_Å": {"Cr–Pd": 2.72, "Pd–Pd": 2.74, "Pd–Au": 2.76}, "neighbours": {"Cr1 and Cr2": "12 Pd at 2.72 to 2.76 Å [cuboctahedron]", "Pd1, Pd3 and Pd4": "8 Pd at 2.74 to 2.76 Å and 4 Cr at 2.75 to 2.76 Å [cuboctahedron]", "Pd2": "4 Au at 2.76 Å and 8 Pd at 2.83 Å [cuboctahedron]", "Pd5": "2 Cr at 2.72 Å, 8 Pd (2 at 2.74, 4 at 2.76 and 2 at 2.83 Å) and 2 Au at 2.83 Å [cuboctahedron]", "Au": "12 Pd (4 at 2.76 and 8 at 2.83 Å) [cuboctahedron]"}, "shortest_distances_of_other_pairs_Å": {"Cr–Cr": 3.88, "Au–Au": 3.91, "Cr–Au": 3.94}, "lowest_mixture_of_other_formulas": [{"formula": "CrPd3", "space_group": "Pm-3m", "share_of_atoms": 0.5, "formation_energy_eV_per_atom": -0.161, "structure_is_from": "the Materials Project"}, {"formula": "CrPd6Au", "space_group": "P4/mmm", "share_of_atoms": 0.5, "formation_energy_eV_per_atom": -0.115, "structure_is_from": "Alexandria"}], "energy_above_that_mixture_meV_per_atom": 1}, "structure": {"cell": {"a": 3.907, "c": 15.655}, "sites": [["Cr", "1a", 0, 0, 0], ["Cr", "2g", 0, 0, 0.2481], ["Pd", "1c", 0.5, 0.5, 0], ["Pd", "1d", 0.5, 0.5, 0.5], ["Pd", "2h", 0.5, 0.5, 0.2463], ["Pd", "4i", 0, 0.5, 0.1238], ["Pd", "4i", 0, 0.5, 0.3692], ["Au", "1b", 0, 0, 0.5]], "relaxed_in": "r²SCAN", "before_relaxation": {"source": "a calculated one from the Alexandria database", "space_group": "P4/mmm", "cell": {"a": 3.93, "c": 15.721}, "sites": [["Cr", "1a", 0, 0, 0], ["Cr", "2g", 0, 0, 0.2469], ["Pd", "1c", 0.5, 0.5, 0], ["Pd", "1d", 0.5, 0.5, 0.5], ["Pd", "2h", 0.5, 0.5, 0.2456], ["Pd", "4i", 0, 0.5, 0.1235], ["Pd", "4i", 0, 0.5, 0.3675], ["Au", "1b", 0, 0, 0.5]]}}, "run_times": {"relaxation_and_ground_state": ["The learned potential PET-OMat, first guess at the structure, which DFT may not use (16 atoms): 9 s on 4 vCPUs (AMD EPYC).", "r²SCAN single point, 5 runs (16 atoms, spin-polarised): from 12 s (32 k-points) to 38 s (196 k-points, light settings) on 4 vCPUs (AMD EPYC), summing to 2.0 min.", "r²SCAN single point, 13 runs (spin-polarised): from 16 s (16 atoms, 256 k-points, light settings) to 58 s (32 atoms, 324 k-points) on 16 vCPUs, summing to 6.8 min.", "r²SCAN relaxation, 3 runs (spin-polarised): from 20 s (16 atoms, 196 k-points, 5 steps) to 1.7 min (32 atoms, 324 k-points, 4 steps) on 16 vCPUs (AMD EPYC), summing to 3.0 min.", "r²SCAN single point with band energies (32 atoms, 324 k-points, bands at 65 k-points, spin-polarised): 79 s on 16 vCPUs (AMD EPYC).", "r²SCAN single point with density of states (32 atoms, 49 k-points, 392-point k-mesh for the density of states, spin-polarised): 39 s on 16 vCPUs (AMD EPYC).", "r²SCAN+SOC single point with density of states (32 atoms, 49 k-points, 392-point k-mesh for the density of states): 2.7 min on 16 vCPUs (AMD EPYC).", "Together these used 4.0 vCPU-hours."]}}